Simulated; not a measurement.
{"formula": "C7H5KO5S", "space_group": "P-1", "property": "large polarons", "method": {"name": "r²SCAN+rVV10, by Fröhlich's model and Feynman's solution of it, from the band masses, the Born charges and the vibrations at Γ, with the response to a field in r²SCAN", "program": "dft", "known_error": "In our tests on six simple semiconductors and halides, the electrons' coupling lay within 20% of the value that follows from measurements in five (listed by Devreese, arXiv:cond-mat/0004497) and was half of it in CuCl (whose measured phonon we took from memory), and holes, edges of d or f bands and compounds of Pb, Bi or Po weren't tested."}, "notes": ["Masses are in electron masses, at the polar phonons' energy from each band edge, and α is the Fröhlich coupling. The model leaves out short-range forces, which can trap a carrier whatever its α.", "Here k is in the reciprocal vectors of the cell that is given.", "The remaining notes are on the crystal's structure and ground state.", "The gap in r²SCAN+rVV10 is typically 20 to 30% too narrow, by our tests."], "caution": "Some of these results are doubtful; see the notes after them.", "values": {"electron_frohlich_coupling": 5.98, "electron_polaron_binding_meV": null, "electron_polaron_mass_m_e": null, "hole_frohlich_coupling": 7.56, "hole_polaron_binding_meV": null, "hole_polaron_mass_m_e": null, "mean_longitudinal_polar_phonon_meV": 37}, "structure": {"cell": {"a": 6.224, "b": 7.496, "c": 9.819, "alpha": 107.57, "beta": 99.72, "gamma": 101.67}, "sites": [["K", "2i", 0.2001, 0.2692, 0.0564], ["H", "2i", -0.0115, 0.8566, 0.2829], ["H", "2i", 0.0734, 0.1996, 0.487], ["H", "2i", 0.2921, 0.6282, 0.8605], ["H", "2i", 0.375, 0.2798, 0.6434], ["H", "2i", 0.4321, 0.323, 0.4095], ["C", "2i", 0.0769, 0.7811, 0.4755], ["C", "2i", 0.1112, 0.8107, 0.3475], ["C", "2i", 0.1835, 0.6946, 0.6946], ["C", "2i", 0.2378, 0.7292, 0.562], ["C", "2i", 0.3091, 0.7856, 0.3054], ["C", "2i", 0.4384, 0.7105, 0.5214], ["C", "2i", 0.4723, 0.7366, 0.3917], ["O", "2i", 0.0055, 0.706, 0.7277], ["O", "2i", 0.2277, 0.9513, 0.1139], ["O", "2i", 0.2614, 0.6219, 0.0244], ["O", "2i", 0.342, 0.6433, 0.772], ["O", "2i", 0.4004, 0.1137, 0.8384], ["S", "2i", 0.3564, 0.8177, 0.1399]], "relaxed_in": "r²SCAN+rVV10", "starting_structure": "a measured one from the Crystallography Open Database"}, "ground_state": {"method": "r²SCAN+rVV10", "program": "dft", "energy_above_hull_meV_per_atom": 168, "magnetic_order": "none"}, "notes_on_the_results": {"notes": ["ε∞ is 2.72 and ε₀ is 4.26, and 1/ε∞ − 1/ε₀, as a mean over directions, is 0.135. The longitudinal polar modes that screen most lie between 7 and 160 meV. One mean stands for them only roughly.", "Electrons, at a point near k = (0.21, 0.28, −0.54): the conductivity mass is 4.4, and α uses ⟨√m⟩² = 3.8. Summed over the polar modes, α is 5.98, and with a mean phonon of 37 meV the length √(ħ/2mω) is 5.2 Å. The polaron is bound by 248 meV, and its mass is 31. The polaron's binding and mass count as no value, since so strongly coupled a carrier may well trap itself and hop, which a large polaron's model doesn't describe.", "Holes, at the zone-boundary point k = (0.5, −0.5, 0.5): the conductivity mass is 5.4, and α uses ⟨√m⟩² = 6.4. Summed over the polar modes, α is 7.56, and with a mean phonon of 39 meV the length √(ħ/2mω) is 3.9 Å. The polaron is bound by 347 meV, and its mass is 250. With the band's anisotropy, the coupling adds to the polaron's mass, to first order, as α = 10.55 would in a round band. By direction and band, the masses run from about 1.8 to 40 or more, so one mass stands for them only roughly. The polaron's binding and mass count as no value, since so strongly coupled a carrier may well trap itself and hop, which a large polaron's model doesn't describe. Another valley at a point near k = (0.09, −0.3, 0.28), 0.06 eV further from the gap, is left out.", "Each band within 0.12 eV of an edge is calculated out to 0.4 Å⁻¹ from it, and interpolated smoothly between the calculated directions. The conductivity mass is from the carriers' mean squared speed in those bands, by Boltzmann's weights. Their kT is set to two fifths of the phonons' energy, so that a parabolic band's current would be carried at that energy.", "For the coupling and the range of masses, a band is taken as a parabola in each direction, which understates α and the polaron's mass where it flattens further out. Where it doesn't reach the phonons' energy, the parabola is fitted where it comes nearest to that, and is rough. In the coupling, a split-off band counts by its Boltzmann factor at 300 K, or is left out if it's over 0.04 eV away and flat in some direction. A polaron's mass is the conductivity mass times the factor that Feynman's whole solution gives for the ellipsoid that best fits its band.", "The lowest vibration at Γ, at 36 cm⁻¹, is too near zero to tell whether the crystal would distort.", "The remaining notes are on the crystal's structure and ground state.", "Its volume ends 5% smaller than in the measured structure from which it began."]}, "run_times": {"this_property": ["r²SCAN+rVV10 finite-difference Γ-point phonons with their ground state (38 atoms, 36 k-points): 6.3 min on 16 vCPUs (AMD EPYC).", "r²SCAN DFPT permittivity and Born charges with their ground state (38 atoms, 36 k-points, further k-points of its own for the field's response): 31 s on 16 vCPUs (Intel Xeon).", "r²SCAN+rVV10 single point with band energies, 6 runs (38 atoms, 36 k-points): from 11 s (bands at 1 k-point) to 51 s (bands at 393 k-points) on 16 vCPUs (Intel Xeon), summing to 2.4 min.", "Together these used 2.5 vCPU-hours."]}}